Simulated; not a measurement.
{"formula": "CsKSrI4", "space_group": "I4mm", "property": "band gap", "method": {"name": "HSE06, without phonons or spin–orbit coupling, but for the values that name the coupling", "program": "dft"}, "notes": ["The change that spin–orbit coupling makes to the gap is from HSE06 made self-consistent with it.", "Coordinates of k are in the reciprocal axes of the conventional cell."], "values": {"band_gap_eV": 4.47, "gap_type": "indirect", "valence_top_at": "zone-boundary point k = (0.5, 0.5, 0)", "conduction_bottom_at": "Γ", "least_direct_gap_eV": 4.61, "least_direct_gap_at": "Γ", "band_gap_with_spin_orbit_eV": 4.3, "gap_type_with_spin_orbit": "direct, or nearly so", "least_direct_gap_with_spin_orbit_eV": 4.3}, "structure": {"cell": {"a": 6.287, "c": 18.553}, "sites": [["Cs", "2a", 0, 0, 0], ["K", "2a", 0, 0, 0.2712], ["Sr", "2a", 0, 0, 0.6316], ["I", "2a", 0, 0, 0.4581], ["I", "2a", 0, 0, 0.8043], ["I", "4b", 0, 0.5, 0.1407]], "relaxed_in": "r²SCAN+rVV10", "starting_structure": "a calculated one from the Alexandria database"}, "ground_state": {"method": "r²SCAN+rVV10", "program": "dft", "energy_above_hull_meV_per_atom": 100, "band_gap_eV": 4.03, "band_gap_with_spin_orbit_eV": 3.88, "magnetic_order": "none"}, "notes_on_the_results": {"on_the_method": {"known_error": "In our tests on ten ionic halides to which it gave 4 to 6 eV, HSE06 was 1.1 to 2.6 eV narrower than the measured band gap."}}, "run_times": {"this_property": ["HSE06 single point with band energies, 2 runs (7 atoms): 7 s (9 k-points, bands at 2 k-points) and 10 s (3×3×3 k-mesh, bands at 5 k-points) on 16 vCPUs (AMD EPYC).", "HSE06+SOC single point with band energies (7 atoms, 9 k-points, bands at 2 k-points): 35 s on 16 vCPUs (AMD EPYC).", "Together these used 14 vCPU-minutes."]}}